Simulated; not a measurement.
{"formula": "Cu2CdSnSe2S2", "space_group": "Fmm2", "property": "point defect", "of": {"defect": "N on Se's site"}, "method": {"name": "DD-RSH-CAM supercell at one k-point, with the atoms held where r²SCAN left them after a search in PBEsol, and corrected for its size", "program": "VASP 6.6.1, with our DFT code for the band gap and the permittivities, our DFT code for the step to the valence-band top, and pydefect 0.10.1 for the correction", "known_error": "Four deep acceptors' levels were 0.4 to 1.2 eV deeper than measured. Any check of this hybrid's levels against measurement, here or in the notes, used r²SCAN's step from the supercell's highest filled level to the valence-band top. None was repeated with the hybrid's own step, which is used here. That step is calculated in our DFT code, and is taken to be the same in VASP."}, "notes": ["Charges from +1 to −1 were calculated, in a supercell of 48 atoms whose images lie 10.6 Å apart. There, at one mean-value k-point, away from Γ, VASP relaxed eight defect structures with PBEsol, and then, with r²SCAN, the best at each charge that the defect held. A relaxation stops, often at its first step in the second functional, once it is predicted to gain under 4 meV more in the first or 8 meV in the second, and that gain is counted. One that runs out of steps may have up to 50 meV left. The size correction (after Kumagai and Oba) uses a static permittivity of 12.5 to 12.8 by axis, from our DFT code's perturbation theory with r²SCAN. That functional gives this crystal a direct gap of only 0.19 eV, so the permittivity is a rough one, from a coarse k-mesh that avoids the points of high symmetry.", "Only the nearest neighbours are listed, so longer bonds may be left out.", "The remaining notes are on the crystal's structure and ground state.", "r²SCAN puts Cu's and Ag's filled d levels too high, so such a compound's gap is typically 0.6 to 1.1 eV too narrow, and can close."], "caution": "Some of these results are doubtful; see the notes after them.", "structure": {"cell": {"a": 8.08, "b": 8.071, "c": 11.194}, "sites": [["Cu", "8b", 0.25, 0.25, 0], ["Cd", "4a", 0, 0, 0.2282], ["Sn", "4a", 0, 0, 0.7345], ["Se", "8d", 0.2464, 0, 0.8776], ["S", "8c", 0, 0.2393, 0.5976]], "relaxed_in": "r²SCAN", "starting_structure": "a calculated one from the Open Quantum Materials Database"}, "values": {"host_band_gap_eV": 1.14, "stable_charges": [0, -1], "transition_levels": [{"charges": "0/-1", "above_valence_band_eV": 0.98, "below_conduction_band_eV": 0.15}]}, "ground_state": {"method": "r²SCAN", "program": "our DFT code", "energy_above_hull_meV_per_atom": 20, "magnetic_order": "none"}, "notes_on_the_results": {"notes": ["Those differ slightly, which adds to the error of any difference between the runs, and can by itself fail a check.", "VASP then ran DD-RSH-CAM on two of the defect's structures and on the perfect cell, with the atoms held. Those are the states that were stable in r²SCAN or might become so, and the hybrid hasn't tested any other charge. The valence-band top is the perfect cell's highest level, moved by DD-RSH-CAM's own step from its k-point to the true top, and the gap of 1.1 eV is DD-RSH-CAM's by our DFT code. These values leave out spin–orbit coupling, which narrows the ground state's gap by 0.02 eV. The step from the perfect cell's highest filled level to the valence-band top is 0.19 eV, by two DD-RSH-CAM runs in our DFT code on r²SCAN's structures: the perfect supercell at its one k-point, and the crystal's own cell on a k-mesh. Having only one k-point shifts that level, usually downwards through the exact exchange, and counting the step from it cancels that error. DD-RSH-CAM's share of exact exchange falls from 100% at short range to 9% at long range, which is the inverse of the crystal's electronic permittivity, and is half way between at 0.4 Å. In our tests DD-RSH-CAM gives Cu₂O its measured gap, but makes those of CuCl, CuBr and CuI 0.5 to 0.8 eV too wide.", "As the Fermi level rises through the gap, the defect's charge goes from 0 to −1. (0/−1) lies 0.98 eV above the valence-band top and 0.15 eV below the conduction-band bottom. No positive state was found to be stable in the gap.", "Counting from the valence-band top, the study from r²SCAN's energies, in HSE06's gap of 0.9 eV, has (0/−1) at 0.08 eV. That puts (0/−1) 0.77 eV below HSE06's conduction-band bottom.", "At a charge of −1, it has 2 Cu at 1.96 Å, 1 Sn at 2.04 Å and 1 Cd at 2.21 Å, where Se had 2 Cu at 2.44 Å, 1 Sn at 2.56 Å and 1 Cd at 2.64 Å. At a charge of 0, with one unpaired electron and 88% of the atoms' spin on one Cu, it has 2 Cu at 1.96 Å, 1 Sn at 2.06 Å and 1 Cd at 2.22 Å, where Se had 2 Cu at 2.44 Å, 1 Sn at 2.56 Å and 1 Cd at 2.64 Å.", "At a charge of 0, DD-RSH-CAM leaves a force of 1.3 eV/Å, net of any in the perfect cell, on an atom, so that state might gain up to some tenths of an eV by relaxing."]}, "run_times": {"this_property": ["Our DFT code, r²SCAN DFPT permittivity and Born charges with their ground state (8 atoms, 200 k-points, 10×10×10 k-mesh for the density and further k-points of its own for the field's response): 86 s on 16 vCPUs (AMD EPYC).", "Our DFT code, RPA@r²SCAN dielectric matrix at one q-point with its ground state (8 atoms, 4 k-points, 761 empty bands, 150 eV screening cutoff): 35 s on 16 vCPUs (AMD EPYC).", "Our DFT code, DD-RSH-CAM single point (8 atoms, 75 k-points): 86 s on 16 vCPUs (AMD EPYC).", "Our DFT code, DD-RSH-CAM's screened stand-in single point with band energies (8 atoms, 75 k-points, bands at 2 k-points): 78 s on 16 vCPUs (AMD EPYC).", "Our DFT code, r²SCAN single point (8 atoms, 4×4×4 k-mesh): 8 s on 4 vCPUs (AMD EPYC).", "Our DFT code, HSE06 single point with band energies, 2 runs (8 atoms, 75 k-points): 71 s (bands at 2 k-points) and 96 s (bands at 4 k-points) on 16 vCPUs (AMD EPYC).", "Our DFT code, HSE06 single point (8 atoms, 75 k-points): 55 s on 16 vCPUs (AMD EPYC).", "Our DFT code, r²SCAN single point with band energies (8 atoms, 5×5×5 k-mesh, bands at 4 k-points): 13 s on 4 vCPUs (AMD EPYC).", "Our DFT code, r²SCAN DFPT permittivity and Born charges with their ground state (8 atoms, 4×4×4 k-mesh): 3.3 min on 16 vCPUs (AMD EPYC).", "Our DFT code, r²SCAN DFPT Γ-point phonons with their ground state (8 atoms, 4×4×4 k-mesh): 11 min on 16 vCPUs (AMD EPYC).", "pydefect, finite-size charge corrections, 8 runs: 2 to 3 s each on 4 vCPUs, summing to 21 s.", "Our DFT code, DD-RSH-CAM single point of the perfect supercell for the step to the valence-band top (48 atoms, 1 k-point): 25 s on 16 vCPUs (Intel Xeon).", "Our DFT code, DD-RSH-CAM single point with band edges for the step to the valence-band top (8 atoms, 125 k-points): 18 s on 16 vCPUs (Intel Xeon).", "Its runs, timed or not, include those on the perfect crystal, and the semilocal search for the defect's structures."]}}